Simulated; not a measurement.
{"film": "amorphous Ga–Zn oxide (Ga:Zn = 1:2)", "atoms_in_a_cell": {"Ga": 24, "Zn": 48, "O": 84}, "method": "Plane-wave PAW calculations in our DFT code, on periodic amorphous cells of about 72 metal atoms, which a learned potential quenched and r²SCAN relaxed. The other methods are single points there, and the nuclei are at rest. DD-PBE0 has 1/ε∞ of exact exchange, and HISS is a double range-separated hybrid. DD-RSH-CAM has Thomas and Fermi's range here, counting the d shells, which isn't fitted to ε(q) as the published method's is. In the gaps that share is 0.302 and that range 1.29 Å⁻¹, while for ε∞ DD-PBE0's share is 1.11 over r²SCAN's ε∞ of the cell. The structures are from the one k-point (¼, ¼, ¼), and the levels and masses from a 2×2×2 mesh that includes Γ. Permittivities are by perturbation theory, with the field on a shifted 2×2×2 mesh. The middle of the smooth cutoff is at 540 eV, or 510 in the hybrids and 570 in TASK, and the ageing's trials were at 330.", "film's_making": "The film is modelled by 7 cubic, periodic and stoichiometric cells of 156 atoms, with no surface and no hydrogen of their own. A learned potential cooled each from a melt, at 30 K/ps from 1,900 to 700 K, at no pressure. Most compositions were cooled more slowly, but those like this one then tend to crystallise. 1 more of this film's cells was dropped for beginning to crystallise. r²SCAN relaxed the cells to zero pressure, though a cube keeps a shear stress of about 1 GPa, and aged them: it put a vacancy (neutral, and +2) or a proton at each O, or a hydride beside each metal atom, relaxed, undid that and relaxed again, and kept any form that was over 0.04 eV lower with no O–O or metal–metal bond. A wider search can still find lower ones. A sputtered or ALD film isn't made so, and its structure may differ.", "definitions": "The gap is from the highest filled level to the lowest empty one. The former is a localised tail state, so it isn't a Tauc gap. An edge's zero is the electrostatic potential within 0.5 Å of the O nuclei, less the free atom's, as a mean. It depends on the PAW datasets, so only changes between films in one method mean anything. Those aren't band offsets, since the zero moves with O's neighbours, as a core level does. The mass is the mean of three at the conduction band's minimum, with no carriers. The ions' part is harmonic and at fixed strain, and one soft mode can raise it greatly, so a film's is its cells' median. A metal atom is bonded to each O within 2.65 Å for In, 2.4 for Ga and 2.5 for Zn. The number of atoms that a state is spread over is the inverse of the sum of their shares' squares. Bragg strength is the mean of the three largest |⟨exp(ik·r)⟩|², and crystal-like atoms are counted by Steinhardt's q₆, each for the more ordered of the cations and the anions. A cell that passed 0.35 or 25% was dropped.", "known_errors": "In one cell of InGaZnO₄, Γ alone gave gaps within 0.05 eV (1.1%) of this mesh's in r²SCAN, TASK, HSE06, PBE0, DD-RSH-CAM and G₀W₀, and finer meshes raised r²SCAN's ε∞ by 0.4%. G₀W₀'s gap there, at Γ, was 21% wider from HSE06 than from r²SCAN. Before any ageing, eight cells of InGaZnO₄ that were three times as large had mean gaps at Γ 11 ± 4% narrower in r²SCAN and 7 ± 2% in HSE06 than eight of this size (with standard errors). So the gap isn't converged in size, probably since a larger cell holds a deeper tail state. In r²SCAN those cells were 1.3 ± 0.8% denser, and their mean bonds 0.1 to 0.2% longer. For ten cells drawn at random across the films, r²SCAN in VASP (at 600 eV, with its own PAW datasets) gave gaps at Γ 1.2 to 2.7% narrower than our DFT code's, and pressures of 0.8 to 1.1 GPa, which our DFT code's stiffnesses turn into 0.8 to 1.2% more volume. With harder datasets, at 750 eV and Γ alone, one of them had −0.6 GPa.", "lab_check": "Against measured films, r²SCAN's densities of InGaZnO₄, In₂O₃ and Ga₂O₃ were 2.3% off and the peaks of six bond lengths 0.9% (root mean squares), within our bars of 5 and 2%. Ten measured gaps, of eight compositions from In:Ga:Zn 1:0:1 to Ga₂O₃, were compared with the nearest of ours. On average HSE06's were 21% too narrow, which misses our bar of 15%, r²SCAN's 56%, TASK's 25% and those of G₀W₀ on r²SCAN 6%, while HISS's were 8% too wide, DD-PBE0's 9% and DD-RSH-CAM's 34%. A measured gap is an extrapolated onset, which leaves out the tail states that set these. HSE06's changes with composition were off by 18% of the measured changes (0.14 eV), within our bar of 50%. With no bar set, for InGaZnO₄ and Ga₂O₃ the root of DD-PBE0's ε∞ was 3 to 5% under the refractive index at 620 to 980 nm, and that ε∞ with the ions' part was 1 and 10% over the static permittivity. The masses and edges weren't checked.", "cell": 6, "structure_in_r²SCAN": {"cube's_side_Å": 12.5407, "positions_Å": ["Ga 4.860 5.140 3.447", "Ga 11.666 11.559 1.018", "Ga 9.964 11.011 8.816", "Ga 8.278 2.590 9.122", "Ga 5.729 8.286 2.853", "Ga 5.603 10.477 0.568", "Ga 1.395 8.657 6.891", "Ga 1.231 11.493 3.551", "Ga 9.055 10.233 4.222", "Ga 8.220 4.534 3.949", "Ga 2.342 3.380 3.218", "Ga 5.213 2.558 12.198", "Ga 6.861 2.401 6.216", "Ga 2.715 0.889 8.462", "Ga 10.185 4.688 0.984", "Ga 11.205 0.438 4.189", "Ga 0.242 5.883 2.551", "Ga 5.499 7.446 8.609", "Ga 8.914 2.058 2.243", "Ga 7.256 7.731 0.210", "Ga 8.332 2.678 11.893", "Ga 3.221 6.918 1.336", "Ga 0.187 3.961 7.350", "Ga 6.951 0.168 4.051", "Zn 9.215 7.334 2.671", "Zn 10.290 0.602 11.257", "Zn 1.935 6.213 11.633", "Zn 4.016 0.014 11.149", "Zn 10.023 3.073 6.209", "Zn 3.471 3.862 6.006", "Zn 11.915 11.058 6.183", "Zn 11.325 8.137 7.598", "Zn 2.425 8.918 3.945", "Zn 2.646 6.012 8.159", "Zn 11.766 8.575 4.241", "Zn 0.721 8.938 1.700", "Zn 7.124 12.507 10.826", "Zn 12.102 1.698 1.731", "Zn 2.606 3.584 10.390", "Zn 1.280 1.348 5.877", "Zn 9.356 0.120 6.282", "Zn 9.652 7.975 10.096", "Zn 5.282 2.288 9.168", "Zn 11.511 3.482 10.536", "Zn 4.213 7.215 5.698", "Zn 4.958 5.733 11.371", "Zn 8.638 8.245 7.042", "Zn 6.956 11.693 7.540", "Zn 3.810 8.934 11.269", "Zn 4.115 1.231 5.247", "Zn 6.271 9.311 6.000", "Zn 10.007 5.267 8.293", "Zn 9.609 10.028 11.942", "Zn 6.721 9.524 10.564", "Zn 11.194 7.233 0.038", "Zn 4.100 11.330 3.094", "Zn 5.460 2.093 2.506", "Zn 2.145 11.085 0.102", "Zn 7.636 5.576 10.406", "Zn 1.927 10.903 9.327", "Zn 0.999 3.923 0.542", "Zn 1.347 5.964 5.232", "Zn 12.061 0.853 8.406", "Zn 0.646 1.140 11.095", "Zn 0.264 6.209 9.551", "Zn 7.073 4.807 1.252", "Zn 4.852 10.594 8.752", "Zn 2.668 1.081 1.183", "Zn 0.280 9.001 11.208", "Zn 8.376 11.928 1.301", "Zn 10.709 5.993 5.329", "Zn 3.404 11.094 6.350", "O 10.318 11.451 4.903", "O 6.777 8.090 7.490", "O 5.109 2.750 5.893", "O 11.907 4.487 1.599", "O 9.495 3.387 8.075", "O 5.342 10.856 6.839", "O 10.020 6.819 6.988", "O 11.908 4.637 8.926", "O 0.403 12.395 5.042", "O 10.951 8.748 11.359", "O 7.377 7.945 2.056", "O 1.413 2.448 1.882", "O 0.373 10.332 0.411", "O 8.245 8.636 11.419", "O 8.903 1.240 0.606", "O 4.123 5.417 5.058", "O 8.188 3.449 5.427", "O 12.243 9.160 6.157", "O 10.571 1.732 2.966", "O 4.213 3.933 11.530", "O 4.739 6.683 2.357", "O 5.507 1.286 10.842", "O 5.305 10.037 2.325", "O 10.013 3.644 12.000", "O 5.308 8.363 4.625", "O 12.238 12.305 2.641", "O 6.807 5.994 12.330", "O 8.905 3.931 2.177", "O 8.157 9.685 5.724", "O 3.719 12.033 9.277", "O 4.059 10.842 12.175", "O 3.413 2.525 8.932", "O 0.200 6.932 11.314", "O 0.887 3.208 11.335", "O 4.021 7.097 7.585", "O 6.812 3.060 0.453", "O 1.541 4.976 3.564", "O 9.856 11.374 10.595", "O 2.241 7.757 5.489", "O 2.263 10.084 7.573", "O 2.971 0.471 6.661", "O 0.604 7.458 8.078", "O 2.872 10.766 4.525", "O 4.535 1.446 0.957", "O 2.250 0.419 11.940", "O 7.531 3.659 10.432", "O 11.825 0.630 0.078", "O 2.502 2.458 4.811", "O 11.474 11.625 7.938", "O 11.464 4.367 6.090", "O 9.339 6.159 9.846", "O 7.351 0.596 5.800", "O 1.821 4.816 6.801", "O 3.638 7.100 12.050", "O 1.214 0.200 9.287", "O 6.625 4.846 3.131", "O 2.449 11.906 2.156", "O 6.991 11.530 0.027", "O 9.237 5.993 4.100", "O 6.817 2.143 8.067", "O 2.166 5.422 9.861", "O 1.977 9.680 10.802", "O 9.615 6.439 0.893", "O 0.599 9.743 3.492", "O 12.258 6.659 4.306", "O 11.456 1.622 10.069", "O 8.738 12.045 7.919", "O 4.975 8.908 9.671", "O 5.097 0.342 3.825", "O 4.135 3.593 2.748", "O 1.905 5.622 1.020", "O 8.520 1.328 10.518", "O 6.636 11.152 9.544", "O 7.308 1.723 3.091", "O 7.978 11.438 3.229", "O 2.582 8.440 2.074", "O 5.887 6.087 9.726", "O 9.860 9.153 8.500", "O 10.676 1.364 5.743", "O 10.006 8.854 3.533", "O 5.805 8.822 12.309", "O 12.194 7.390 1.690", "O 0.602 2.191 7.446", "O 9.986 10.891 1.060"], "greatest_shear_stress_from_being_held_cubic_GPa": 1.3}, "network_in_r²SCAN": {"percent_of_atoms_by_their_number_of_bonds": {"Ga": {"4": 83, "5": 17}, "Zn": {"3": 4, "4": 88, "5": 8}, "O": {"3": 50, "4": 50}}, "bonds'_quartiles_Å": {"Ga–O": [1.835, 1.862, 1.894], "Zn–O": [1.93, 1.973, 2.029]}, "percent_of_linked_polyhedra_that_share": {"a corner": 89, "an edge": 11, "a face": 0}, "radius_of_a_cell's_widest_void_to_the_nuclei_Å": 2.9, "Bragg_strength": 0.26, "percent_of_crystal-like_atoms": 3, "mean_Bader_charges_e": {"Ga": 1.94, "Zn": 1.31, "O": -1.3}}, "edge_states_in_HSE06": {"highest_filled": {"atoms_that_it_is_spread_over": 15, "percent_on": {"Ga": 1, "Zn": 21, "O": 78}}, "lowest_empty": {"atoms_that_it_is_spread_over": 147, "percent_on": {"Ga": 16, "Zn": 36, "O": 48}}}, "warnings_on_these_values": ["permittivities: soft_polar_mode"], "values": {"gap, in eV": {"r²SCAN": 1.54, "TASK": 2.59, "HSE06": 2.76, "HISS": 3.66, "DD-PBE0": 3.98, "DD-RSH-CAM": 4.83, "G₀W₀ on r²SCAN": 3.4}, "valence edge against a reference at the O atoms, in eV": {"r²SCAN": -9.97, "TASK": -10.44, "HSE06": -10.85, "HISS": -11.86, "DD-PBE0": -11.65, "DD-RSH-CAM": -12.53}, "conduction edge against a reference at the O atoms, in eV": {"r²SCAN": -8.43, "TASK": -7.85, "HSE06": -8.09, "HISS": -8.2, "DD-PBE0": -7.67, "DD-RSH-CAM": -7.7}, "electron's effective mass, in m₀": {"r²SCAN": 0.258, "TASK": 0.318, "HSE06": 0.29}, "optical permittivity ε∞": {"r²SCAN": 3.78, "DD-PBE0": 3.33}, "ions' part of the static permittivity": {"r²SCAN": 7.2}, "density, in g/cm³": {"r²SCAN": 5.18}, "mean Ga–O bond, in Å": {"r²SCAN": 1.873}, "mean Zn–O bond, in Å": {"r²SCAN": 1.991}, "mean number of bonds of Ga": {"r²SCAN": 4.17}, "mean number of bonds of Zn": {"r²SCAN": 4.04}, "mean number of bonds of O": {"r²SCAN": 3.5}}, "ageing_in_r²SCAN": {"trials": 324, "of_which_lowered_the_cell": 0, "lower_forms_taken": 0, "each_cell's_fall_in_energy_eV": [0.0], "like_trials_afterwards_at_random_sites": 24, "falls_of_over_0.04_eV_in_those": []}, "note_on_the_runs": "A run of the ageing, or of its test, holds dozens to hundreds of relaxations, of which only the longest gives the steps and atoms below. A figure in a warning there is one run's.", "run_times": ["anneals by molecular dynamics, and relaxations with a learned potential, and not DFT, 5 runs (156 atoms): 131 to 1,060 s each on one shared H100.", "r²SCAN relaxation of the atoms and the volume, in our DFT code (156 atoms): 36 s on 16 vCPUs (AMD EPYC).", "r²SCAN relaxations that age the cell, in our DFT code (155 atoms): 831 s on one H200.", "permittivities by perturbation theory, in r²SCAN and then DD-PBE0, in our DFT code (156 atoms): 144 s on one H200.", "single points in r²SCAN, TASK, HSE06, HISS, DD-PBE0, DD-RSH-CAM, with the search for lower states, in our DFT code (156 atoms): 147 s on one H200.", "G₀W₀ on r²SCAN, in our DFT code (156 atoms): 40 s on one H200.", "effective masses by perturbation theory, in r²SCAN, TASK and HSE06, in our DFT code (156 atoms): 30 s on one H200.", "r²SCAN relaxations that test the cell's ageing, in our DFT code (155 atoms): 89 s on one H200."]}